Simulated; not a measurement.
{"formula": "C18H14ClF3O2", "space_group": "P2_1", "property": "effective masses", "method": {"name": "r²SCAN+rVV10 without spin–orbit coupling or phonons, as the bare bands' conductivity masses, averaged over each edge's carriers at 300 K", "program": "The DFT code and BoltzTraP2 26.3.1"}, "notes": ["A carrier's mass is the harmonic mean over directions.", "The distance to the next band is the least at one k-point, among the states within 0.1 eV of the edge.", "A density-of-states mass gives the effective density of states at 300 K, and can lie under the conductivity mass where a band isn't parabolic.", "Values are capped at 50 mₑ. A heavier mass is only rough, and the interpolation's noise can make it far too light.", "Coordinates of k are in the reciprocal axes of the conventional cell.", "The remaining notes are on the crystal's structure and ground state.", "In a crystal of molecules, the gap in r²SCAN+rVV10 was typically 35 to 45% narrower than by G₀W₀ in our tests."], "caution": "Some of these results are doubtful; see the notes after them.", "structure": {"cell": {"a": 6.119, "b": 7.292, "c": 17.195, "beta": 94.47}, "sites": [["C", "2a", 0.0061, 0, 0.4324], ["C", "2a", -0.0057, 0.4675, 0.7133], ["C", "2a", 0.0529, 0.7857, 0.2469], ["C", "2a", 0.0732, 0.6329, 0.9158], ["C", "2a", 0.0865, 0.6278, 0.7688], ["C", "2a", 0.0961, 0.4834, 0.4986], ["C", "2a", 0.0979, 0.4397, 0.638], ["C", "2a", 0.1477, 0.1955, 0.2424], ["C", "2a", 0.1734, 0.6042, 0.9903], ["C", "2a", 0.182, 0.5872, 0.8503], ["C", "2a", 0.2319, 0.7603, 0.7269], ["C", "2a", 0.3037, 0.4056, 0.5007], ["C", "2a", 0.3065, 0.3618, 0.6387], ["C", "2a", 0.3842, 0.531, 0.0013], ["C", "2a", 0.3912, 0.5107, 0.8609], ["C", "2a", 0.4099, 0.3443, 0.5702], ["C", "2a", 0.4976, 0.5052, 0.0809], ["C", "2a", 0.4901, 0.4829, 0.9351], ["H", "2a", 0.0154, 0.5311, 0.4439], ["H", "2a", 0.0885, 0.1946, 0.0908], ["H", "2a", 0.0873, 0.6428, 0.0407], ["H", "2a", 0.1671, 0.062, 0.4332], ["H", "2a", 0.154, 0.8024, 0.6703], ["H", "2a", 0.2635, 0.8808, 0.7633], ["H", "2a", 0.4091, 0.5714, 0.1258], ["H", "2a", 0.3883, 0.6961, 0.7177], ["H", "2a", 0.3463, 0.9249, 0.0577], ["H", "2a", 0.3919, 0.3156, 0.6927], ["H", "2a", 0.3362, 0.061, 0.9166], ["H", "2a", 0.4283, 0.7844, 0.4292], ["H", "2a", 0.4882, 0.8597, 0.9044], ["H", "2a", 0.4791, 0.4748, 0.8107], ["O", "2a", 0.2168, 0.0626, 0.2963], ["O", "2a", 0.2541, 0.319, 0.2208], ["Cl", "2a", 0.4341, 0.3811, 0.4153], ["F", "2a", 0.1302, 0.1929, 0.7753], ["F", "2a", 0.1635, 0.8112, 0.1833], ["F", "2a", 0.1777, 0.6786, 0.2961]], "relaxed_in": "r²SCAN+rVV10", "starting_structure": "a measured one from the Crystallography Open Database"}, "values": {"electron_mass_mₑ": 2.8, "electron_masses_by_direction_mₑ": {"along a": 1.5, "along b": 2.6, "normal to the ab plane": "over 50"}, "electron_density_of_states_mass_mₑ": 2.8, "effective_density_of_conduction_states_at_300_K_per_cm3": 1.2e+20, "conduction_bottom_at": "zone-boundary point k = (0.5, 0, −0.5)", "distance_to_the_next_conduction_band_eV": 0.13, "hole_mass_mₑ": 13, "hole_masses_by_direction_mₑ": {"along b": 5.7, "at 25° from [101]": 34, "at 26° from [10−1]": "over 50"}, "hole_density_of_states_mass_mₑ": 7.1, "effective_density_of_valence_states_at_300_K_per_cm3": 4.8e+20, "valence_top_at": "zone-boundary point k = (0.5, 0, 0)", "distance_to_the_next_valence_band_eV": 0.05}, "ground_state": {"method": "r²SCAN+rVV10", "program": "dft", "energy_above_hull_meV_per_atom": 232, "magnetic_order": "none"}, "notes_on_the_results": {"notes": ["The conduction band comes within 0.02 eV of its bottom at the zone-boundary point k = (0.5, 0, 0) too.", "Electrons, whose edge lies at the zone-boundary point k = (0.5, 0, −0.5): 1.48 mₑ along a, 2.64 along b and over 5100 normal to the ab plane, with a harmonic mean of 2.85. Their band comes within 0.02 eV of that edge at the zone-boundary point k = (0.5, 0, 0), where the gap counts as direct. Their density-of-states mass, with all bands and valleys, is 2.77 mₑ. At the edge's own wavevector, the next band lies 0.26 eV higher. Among the states within 0.1 eV of the edge, that vertical distance falls to about 0.13 eV.", "Holes, whose edge lies at the zone-boundary point k = (0.5, 0, 0): 5.66 mₑ along b, 33.6 at 25° from [101] and 62 at 26° from [10−1], with a harmonic mean of 13.5. Their density-of-states mass, with all bands and valleys, is 7.12 mₑ. At the edge's own wavevector, the next band lies 0.24 eV lower. Among the states within 0.1 eV of the edge, that vertical distance falls to about 0.05 eV.", "The remaining notes are on the crystal's structure and ground state.", "Its volume ends 6% smaller than in the measured structure from which it began. The calculation leaves out thermal and zero-point expansion."], "on_the_method": {"known_error": "We have no test on crystals of molecules or on bands as narrow as its holes', whose masses depend strongly on the functional, and whose real carriers often hop as small polarons."}}, "run_times": {"this_property": ["r²SCAN+rVV10 single point with band energies, 5 runs (76 atoms, 12 k-points): from 34 s (bands at 26 k-points) to 6.0 min (bands at 320 k-points) on 16 vCPUs (Intel Xeon), summing to 17 min.", "BoltzTraP2, band interpolation and Boltzmann transport (76 atoms, 7 bands, 185 irreducible k-points): 5 s on 4 vCPUs (Intel Xeon).", "Together these used 4.6 vCPU-hours."]}}